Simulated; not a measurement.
{"reaction": "SiH3(NiPr2) → SiH2 + HNiPr2", "what": "Reductive elimination of H–NiPr2 from (diisopropylamino)silane (DIPAS), in the gas", "ligands": {"NiPr2": "diisopropylamido"}, "about": "Each species is calculated as one uncharged molecule in vacuum, in its lowest form found, whatever its form in a real solid, liquid or vapour. Molecules are chosen to fill series, and some have never been made.", "series": ["Reductive elimination of H–NiPr2 from MH3(NiPr2), in the gas", "Reductive elimination of H–X from SiH3X, in the gas"], "method": {"program": "The DFT code, in Gaussian basis sets, with all electrons and scalar relativity (X2C).", "structures": "Shapes, conformers and spins were searched with the learned potential OrbMol-v2. The lowest few of each spin were then relaxed in PBE0-D3(BJ), which also gave the harmonic vibrations. That used x2c-TZVPPall on C and H, and the energies' basis on other atoms.", "energies": "Single points on those structures, each with a search for lower electronic states, in x2c-TZVPPall (quadruple zeta from K on) with added diffuse functions, and with no counterpoise correction. Open shells are unrestricted, and so is a singlet where that lowers it. Each species has the spin that is lowest in ωB97M-V, which is the main method. ωB97M(2) is a double hybrid.", "CCSD(T)": "On restricted Hartree–Fock orbitals, in x2c-TZVPPall, plus MP2's change on going to x2c-QZVPPall with added diffuse functions. Hf to Hg instead have cc-pwCVTZ-PP and cc-pwCVQZ-PP, with core potentials. The valence is correlated, with any shells just under it, and the rest is frozen. It isn't extrapolated to a complete basis.", "thermal_terms": "An ideal gas at 1 bar, of rigid rotors with PBE0-D3(BJ)'s unscaled harmonic vibrations. The entropy of modes under about 100 cm⁻¹ is damped by Grimme's formula. Only one conformer counts, so entropies and free energies of floppy molecules are rough. All the methods share these terms, and the spin–orbit shift.", "charges_and_bond_orders": "Intrinsic charges and spin populations come from the DFT code's own form of intrinsic atomic orbitals, and bond orders are Wiberg–Mayer indices in similar orbitals.", "spin_orbit_coupling": "Only degenerate radicals' first-order lowering is counted, from their PBE0 orbitals, or for a free atom from the DFT code's built-in PBE atom."}, "check_against_measurements": "This reaction counts as unchecked, as the check had too few cases like it. On 16 measured enthalpies of reductive elimination (of H2, CH4, SiH4 or a halogen, mostly from groups 13 and 14), ωB97M-V is off by a mean of 11 kJ/mol (3.7%), and passes the marks that were set beforehand.", "check_of_the_search": "Of 139 random reactions that were searched again, with 2.5 times the effort and other random starts, 0 of 263 species and 2 of 32 saddles came out over 4 kJ/mol lower. The largest fall in a barrier was 41 kJ/mol (13%). The reaction enthalpies moved by a mean of 0.1 kJ/mol (0.04%). That leaves out 1 whose repeat hadn't ended.", "products_less_reactants": {"enthalpy_at_298_K_kJ_per_mol": {"ωB97M-V": 259.4, "PBE0-D3(BJ)": 270.8, "r²SCAN-D4": 278.6, "ωB97M(2)": 263.5, "CCSD(T)": 261.0}, "agreement": "The 5 values agree on its sign. They span 19 kJ/mol, or 7% of ωB97M-V's.", "its_parts_kJ_per_mol": {"ωB97M-V electronic energy": 263.7, "spin–orbit shift": 0.0, "PBE0-D3(BJ) zero-point energy": -8.1, "heating to 298 K": 3.8}, "PBE0-D3(BJ)_entropy_at_298_K_J_per_mol_K": 161, "ωB97M-V_Gibbs_energy_at_1_bar_kJ_per_mol": {"298 K": 211, "500 K": 178, "700 K": 145}, "D3(BJ)_dispersion's_part_of_PBE0's_value_kJ_per_mol": 15.6}, "barrier": {"path": "One step, in the reactant's spin, in which a hydrogen moves from the centre to the ligand, which leaves. No other mechanism was searched, and one may be faster.", "search": "It's the lowest found in 32 tries with the learned potential OrbMol-v2, refined in PBE0-D3(BJ). Only the potential's own saddle, which lies close by, was followed downhill to both sides.", "check_against_measurements": "This reaction counts as unchecked, as the check had too few cases like it. A check on 9 measured activation energies (of β-hydride elimination from alkyls of B, Al and Ga, and of the decay of SiH4, Si2H6 and GeH4) missed its marks, as only 5 gave a saddle in PBE0. With ωB97M-V added for such saddles, 9 of the same cases give one, and ωB97M-V is off by a mean of 10 kJ/mol (6.3%), and most on Si2H6, whose saddle lies under its products. Its changes between like molecules are 83% off, and too few are clear for a verdict.", "from_the_separate_reactants_to_the_saddle_without_tunnelling": {"enthalpy_at_298_K_kJ_per_mol": {"ωB97M-V": 273.6, "PBE0-D3(BJ)": 257.9, "r²SCAN-D4": 252.7, "ωB97M(2)": 274.6, "CCSD(T)": 271.2}, "agreement": "The 5 values agree on its sign. They span 22 kJ/mol, or 8% of ωB97M-V's.", "its_parts_kJ_per_mol": {"ωB97M-V electronic energy": 281.6, "spin–orbit shift": 0.0, "PBE0-D3(BJ) zero-point energy": -7.2, "heating to 298 K": -0.8}, "PBE0-D3(BJ)_entropy_at_298_K_J_per_mol_K": -7, "ωB97M-V_Gibbs_energy_at_1_bar_kJ_per_mol": {"298 K": 276, "500 K": 276, "700 K": 277}, "D3(BJ)_dispersion's_part_of_PBE0's_value_kJ_per_mol": -1.1}, "saddle_in_PBE0-D3(BJ)": {"imaginary_wavenumber_cm⁻¹": 1538, "breaking": [{"bond": "Si–H", "length_Å": 1.6, "order": 0.6}, {"bond": "Si–N", "length_Å": 1.878, "order": 0.84}], "forming": [{"bond": "N–H", "length_Å": 1.403, "order": 0.34}], "moving_hydrogen's_intrinsic_charge_e": 0.15, "centre's_intrinsic_charge_e": 0.28, "atoms_Å": "Si 0.000 0.000 0.000; H -0.466 -1.215 0.736; H -0.320 -0.287 -1.444; H 1.044 0.831 0.883; C 2.237 -2.529 0.032; C 2.587 -1.239 0.757; C 2.324 -1.357 2.250; N 1.864 -0.086 0.207; C 2.569 0.796 -0.724; C 3.758 1.493 -0.079; C 2.955 0.096 -2.018; H 1.170 -2.743 0.126; H 2.479 -2.474 -1.028; H 2.785 -3.367 0.466; H 3.656 -1.045 0.620; H 1.264 -1.538 2.439; H 2.615 -0.444 2.771; H 2.888 -2.191 2.672; H 1.830 1.572 -0.975; H 4.550 0.788 0.182; H 3.454 2.018 0.828; H 4.186 2.221 -0.770; H 2.095 -0.406 -2.464; H 3.338 0.820 -2.740; H 3.739 -0.645 -1.846"}}, "rates": {"method": "Transition-state theory for this one path, with no tunnelling or recrossing. It's capped where the step or its reverse would outrun the collisions of hard spheres 5 Å across. It's the forward rate alone, in the high-pressure limit, so a small molecule at a reactor's pressure can be far slower, and a surface far faster. The rates aren't checked against measurements, and an error of 10 kJ/mol changes one 8-fold at 300 °C. The methods share their entropies, whose error can be tenfold too, and isn't in the spread.", "200 °C": {"log10_of_the_rate_per_s": {"ωB97M-V": -17.5, "PBE0-D3(BJ)": -15.8, "r²SCAN-D4": -15.2, "ωB97M(2)": -17.6, "CCSD(T)": -17.2}, "spread_across_methods_in_powers_of_ten": 2.4, "in_ωB97M-V": {"set_by": "the saddle", "ΔH_kJ_per_mol": 273, "log10_of_the_prefactor_of_exp(−ΔH/RT)_per_s": 12.6}}, "300 °C": {"log10_of_the_rate_per_s": {"ωB97M-V": -12.1, "PBE0-D3(BJ)": -10.7, "r²SCAN-D4": -10.2, "ωB97M(2)": -12.2, "CCSD(T)": -11.9}, "spread_across_methods_in_powers_of_ten": 2.0, "in_ωB97M-V": {"set_by": "the saddle", "ΔH_kJ_per_mol": 273, "log10_of_the_prefactor_of_exp(−ΔH/RT)_per_s": 12.7}}, "400 °C": {"log10_of_the_rate_per_s": {"ωB97M-V": -8.3, "PBE0-D3(BJ)": -7.1, "r²SCAN-D4": -6.7, "ωB97M(2)": -8.4, "CCSD(T)": -8.2}, "spread_across_methods_in_powers_of_ten": 1.7, "in_ωB97M-V": {"set_by": "the saddle", "ΔH_kJ_per_mol": 272, "log10_of_the_prefactor_of_exp(−ΔH/RT)_per_s": 12.8}}}, "species": [{"species": "SiH3(NiPr2)", "name": "(diisopropylamino)silane (DIPAS)", "formula": "C6H17NSi", "spin": "singlet", "starts_relaxed": {"by the learned potential": 32, "by DFT, until clearly higher": 2}, "in_PBE0-D3(BJ)": {"bonds_to_the_centre": [{"ligand": "H", "count": 2, "distances_Å": {"Si–H": 1.496}, "bond_order": 0.89, "relaxed_force_constant_N_per_m": 265, "ligand's_intrinsic_charge_e": -0.17}, {"ligand": "H", "count": 1, "distances_Å": {"Si–H": 1.486}, "bond_order": 0.94, "relaxed_force_constant_N_per_m": 278, "ligand's_intrinsic_charge_e": -0.14}, {"ligand": "NiPr2", "count": 1, "distances_Å": {"Si–N": 1.716}, "bond_order": 0.9, "relaxed_force_constant_N_per_m": 426, "ligand's_intrinsic_charge_e": -0.32}], "angles_degrees": {"H–Si–H": [107, 110], "H–Si–N": [108, 110, 115]}, "centre's_charge_e": {"intrinsic": 0.76, "Bader": 2.83}, "dipole_moment_D": 1.33, "highest_filled_level_eV": -6.21, "orbital_gap_eV": 5.99, "zero_point_energy_kJ_per_mol": 578.1, "entropy_at_298_K_J_per_mol_K": 434, "strongest_harmonic_infrared_bands_[cm⁻¹,km/mol]": [[972, 317], [1230, 185], [2152, 162], [2212, 210], [3123, 121]], "atoms_Å": "Si 0.000 0.000 0.000; H -0.623 -0.753 -1.132; H -0.456 1.410 -0.116; H -0.522 -0.604 1.254; C 2.022 -2.450 0.232; C 2.494 -1.065 0.655; C 2.511 -0.926 2.171; N 1.716 0.002 0.026; C 2.427 0.915 -0.865; C 3.494 1.716 -0.129; C 2.999 0.220 -2.096; H 0.997 -2.633 0.566; H 2.048 -2.557 -0.853; H 2.651 -3.228 0.672; H 3.524 -0.954 0.304; H 1.504 -1.030 2.580; H 2.892 0.053 2.463; H 3.140 -1.694 2.628; H 1.678 1.633 -1.218; H 4.287 1.069 0.253; H 3.057 2.252 0.714; H 3.959 2.442 -0.800; H 2.214 -0.308 -2.641; H 3.460 0.944 -2.771; H 3.768 -0.507 -1.821"}}, {"species": "SiH2", "name": "silylene", "formula": "H2Si", "spin": "singlet", "spins_tried": ["singlet", "triplet"], "starts_relaxed": {"by the learned potential": 14, "by DFT, until clearly higher": 6}, "in_PBE0-D3(BJ)": {"bonds_to_the_centre": [{"ligand": "H", "count": 2, "distances_Å": {"Si–H": 1.525}, "bond_order": 0.98, "relaxed_force_constant_N_per_m": 239, "ligand's_intrinsic_charge_e": -0.12}], "angles_degrees": {"H–Si–H": [91]}, "centre's_charge_e": {"intrinsic": 0.23, "Bader": 1.36}, "dipole_moment_D": 0.16, "highest_filled_level_eV": -6.89, "orbital_gap_eV": 3.77, "zero_point_energy_kJ_per_mol": 30.5, "entropy_at_298_K_J_per_mol_K": 208, "strongest_harmonic_infrared_bands_[cm⁻¹,km/mol]": [[1009, 74], [2042, 479]], "atoms_Å": "Si 0.000 0.000 0.000; H -1.239 -0.856 0.246; H 0.580 -1.053 -0.939"}}, {"species": "HNiPr2", "name": "diisopropylamine", "formula": "C6H15N", "smiles": "CC(C)NC(C)C", "spin": "singlet"}], "run_times": ["search over shapes, conformers and spins, with the learned potential OrbMol-v2, 3 runs (3 to 25 atoms): 11 to 113 s each on 4 vCPUs (AMD EPYC).", "PBE0-D3(BJ) relaxations and vibrations, in the DFT code, 2 runs (22 to 25 atoms): 46 to 75 s each on 8 vCPUs (AMD EPYC).", "single points in four functionals, with PBE0's charges and bond orders, in the DFT code, 3 runs (22 to 25 atoms): 59 to 120 s each on 8 vCPUs (AMD EPYC).", "PBE0-D3(BJ) relaxations and vibrations, in the DFT code (3 atoms): 23 s on 4 vCPUs (Intel Xeon).", "single points in four functionals, with PBE0's charges and bond orders, in the DFT code (3 atoms): 11 s on 4 vCPUs (AMD EPYC).", "CCSD(T) in a triple-zeta basis, and MP2 in a quadruple-zeta one, in the DFT code, 2 runs (25 atoms): 213 to 242 s each on 32 vCPUs (AMD EPYC).", "CCSD(T) in a triple-zeta basis, and MP2 in a quadruple-zeta one, in the DFT code (3 atoms): 5 s on 4 vCPUs (AMD EPYC).", "CCSD(T) in a triple-zeta basis, and MP2 in a quadruple-zeta one, in the DFT code (22 atoms): 198 s on 16 vCPUs (AMD EPYC).", "search for the saddle point, with the learned potential OrbMol-v2 (25 atoms): 444 s on 4 vCPUs (AMD EPYC).", "PBE0-D3(BJ) saddle search and vibrations, in the DFT code (25 atoms): 70 s on 8 vCPUs (AMD EPYC)."]}